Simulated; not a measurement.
{"formula": "RbBr·H2O", "space_group": "Pmma", "property": "Bader charges", "method": {"name": "r²SCAN+rVV10, with Bader's analysis of the density", "program": "our DFT code", "known_error": "In our tests on over 100 crystals, our DFT code's and VASP's mean charges of an element differed by 0.01 e in the median, and by about 0.3 e at most, in perchlorates, where our DFT code's match a calculation with all the electrons."}, "notes": ["A Bader charge is not an oxidation state: in a salt it's usually smaller, and in an alloy it also counts how the atoms share the space.", "Our own script averages the atoms' charges, and gives any maximum of the density on a bond between two like atoms of a non-metal or metalloid to those atoms.", "The remaining notes are on the crystal's structure and ground state.", "The gap in r²SCAN+rVV10 is typically 20 to 30% too narrow, by our tests."], "structure": {"cell": {"a": 8.595, "b": 4.774, "c": 5.466}, "sites": [["Rb", "2a", 0, 0, 0], ["O", "2e", 0.25, 0, 0.354], ["H", "4k", 0.25, 0.1609, 0.464], ["Br", "2f", 0.25, 0.5, 0.7754]], "relaxed_in": "r²SCAN+rVV10", "starting_structure": "a calculated one, made by putting other elements into a structure from the Materials Project or the Crystallography Open Database and relaxing it with the learned potential PET-OMat"}, "values": {"mean_charges_e": {"Rb": 0.86, "O": -1.25, "H": 0.59, "Br": -0.79}, "mean_basin_volumes_Å3": {"Rb": 28.9, "O": 21.8, "H": 2.5, "Br": 45.5}}, "ground_state": {"method": "r²SCAN+rVV10", "program": "our DFT code", "energy_above_hull_meV_per_atom": 35, "magnetic_order": "none"}, "notes_on_the_results": {"notes": ["The basins leave out 10% of the cell, where the density is under 0.001 electrons per bohr³."]}, "run_times": {"this_property": ["Our DFT code, r²SCAN+rVV10 single point with Bader charges (10 atoms, 180 k-points): 29 s on 4 vCPUs (Intel Xeon)."]}}